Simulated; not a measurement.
{"formula": "K2CrO3", "space_group": "C2/c", "property": "relaxed structure and formation energy", "method": {"name": "r²SCAN+U (U = 1 eV on Cr)", "program": "dft", "known_error": "On oxides and halides with a U in our tests, it missed measured formation enthalpies by 0.03 eV per atom and volumes by 1% on average. Its competing phases and elements may have used any of our builds. Put on one zero, their energies agreed within 0.13 meV per atom in nine of ten, but about one magnetic run in fifty ended in another state."}, "notes": ["A learned potential took the relaxation's first steps, and DFT finished it. No distortion of lower symmetry was looked for, except any that an order of spins or orbitals brings, so the crystal may be unstable against one.", "The hull is built from a list of measured and predicted phases of these elements, in the same method. Most of those were relaxed by a learned potential and then loosely by DFT, which in a few left the potential's cell as it was.", "The energies of the metals with a U, and of O₂, F₂ and Cl₂, each have a shift that is fitted to measured formation enthalpies.", "A label such as O1 counts that element's sites, in the structure's order.", "The formation energy is relative to bcc K, Cr's fitted energy and O₂'s fitted energy.", "In our tests on oxides, the gap in r²SCAN with a U missed measured ones by 0.5 eV on average, and was about as often too wide as too narrow.", "r²SCAN+U can choose the wrong magnetic order, or give one to a crystal that really has none."], "caution": "Some of these results are doubtful; see the notes after them.", "structure": {"cell": {"a": 9.869, "b": 6.963, "c": 5.39, "beta": 96.69}, "sites": [["K", "8f", 0.1611, 0.1422, 0.2181], ["Cr", "4e", 0, 0.5766, 0.25], ["O", "4e", 0, 0.8265, 0.25], ["O", "8f", 0.1212, 0.4607, 0.4775]], "relaxed_in": "r²SCAN+U (U = 1 eV on Cr)", "before_relaxation": {"source": "a calculated one from the Alexandria database", "space_group": "C2/c", "cell": {"a": 10.085, "b": 7.051, "c": 5.504, "beta": 97.26}, "sites": [["K", "8f", 0.1613, 0.142, 0.2175], ["Cr", "4e", 0, 0.5766, 0.25], ["O", "4e", 0, 0.8284, 0.25], ["O", "8f", 0.121, 0.4601, 0.4803]]}}, "values": {"formation_energy_eV_per_atom": -2.033, "energy_above_hull_meV_per_atom": 14, "band_gap_eV": 1.84, "gap_is_direct": false, "least_direct_gap_eV": 1.86, "density_g_per_cm3": 3.22, "volume_Å3_per_atom": 15.33, "magnetic_order": "ferromagnetic", "kind_of_order_is_decided_in_this_method": false, "net_moment_μB_per_formula_unit": 2.0, "dimensions_of_bonding": 3, "is_polar": false, "nearest_neighbours_Å": {"Cr–O": 1.74, "K–O": 2.65}, "neighbours": {"K": "6 O at 2.65 to 3.06 Å [1 more O at 3.44 Å]", "Cr": "5 O (1 at 1.74, 2 at 1.80 and 2 at 2.02 Å)", "O1": "1 Cr at 1.74 Å and 4 K (2 at 2.73 and 2 at 2.83 Å)", "O2": "2 Cr at 1.80 and 2.02 Å (99° apart) and 4 K at 2.65 to 3.06 Å"}, "shortest_distances_of_other_pairs_Å": {"Cr–Cr": 2.9, "K–K": 3.24, "K–Cr": 3.36}, "lowest_mixture_of_other_formulas": [{"formula": "K3CrO4", "space_group": "Pnma", "share_of_atoms": 0.667, "formation_energy_eV_per_atom": -2.002, "structure_is_from": "Alexandria"}, {"formula": "KCrO2", "space_group": "P6_3/mmc", "share_of_atoms": 0.333, "formation_energy_eV_per_atom": -2.137, "structure_is_from": "the Materials Project"}], "energy_above_that_mixture_meV_per_atom": 14}, "notes_on_the_results": {"notes": ["Through its 5 O, Cr shares edges with 2 Cr. That count leaves out K.", "Another structure of this formula, one built by analogy in space group C2/c too but with its atoms arranged differently, lies 53 meV per atom above the crystal.", "The relaxed crystal is itself among the listed phases, one from Alexandria.", "The magnetic order is undecided, since the lowest states are too close to rank with confidence.", "Occupations of the d shells' natural orbitals, out of 1 for each spin, with U = 1 eV on Cr: Cr, majority 0.98, 0.97, 0.42 × 2, 0.34 and minority 0.31, 0.30, 0.29, 0.17, 0.13.", "The electrons with a U may settle in several states, and this is the lowest that a search found in this cell.", "The band gap is indirect, from the zone-boundary point k = (1, 0, 0) to a point near k = (0.33, 0, 0). Both edges of the gap belong to the majority spin. The least direct gap within one spin lies at a point near k = (0.64, 0, −0.03). Here k is in the reciprocal axes of the conventional cell."]}, "run_times": {"relaxation_and_ground_state": ["The learned potential PET-OMat, first guess at the structure, which DFT may not use (12 atoms): 9 s on 4 vCPUs (AMD EPYC).", "r²SCAN+U single point, 14 runs: from 9 s (12 atoms, 50 k-points, light settings) to 99 s (24 atoms, 120 k-points, spin-polarised) on 4 vCPUs, summing to 7.9 min.", "r²SCAN+U single point, 10 runs (spin-polarised): from 6 s (24 atoms, 32 k-points, light settings) to 42 s (48 atoms, 72 k-points) on 16 vCPUs, summing to 2.2 min.", "r²SCAN+U search for the lowest filling of the orbitals, 2 runs (12 atoms, 18 k-points, spin-polarised, light settings): 8 to 11 s each on 4 vCPUs (Intel Xeon 6975P-C).", "r²SCAN+U relaxation, 2 runs (12 atoms, 50 k-points): 21 s (8 steps) and 34 s (spin-polarised, 6 steps) on 4 vCPUs (Intel Xeon).", "r²SCAN+U relaxation, 2 runs (4 steps): 3 s (12 atoms, 50 k-points) and 4 s (24 atoms, 36 k-points, spin-polarised) on one H100 GPU.", "r²SCAN+U single point with band energies, 2 runs (12 atoms, 216 k-points, spin-polarised): 37 s (bands at 90 k-points) and 2.5 min (bands at 36 k-points) on 4 vCPUs.", "Together these used 84 vCPU-minutes and 7 s of an H100."]}}